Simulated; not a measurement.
{"formula": "Sr6GeO8", "space_group": "Fm-3m", "property": "Seebeck coefficient against doping and temperature", "of": {"carriers": "electrons"}, "method": {"name": "Boltzmann equation at a constant relaxation time, on HSE06's bands with spin–orbit coupling, as our own script fitted them to its levels and r²SCAN's", "program": "The DFT code and BoltzTraP2 26.3.1", "known_error": "In our only tests with gaps over 1 eV in r²SCAN, on three oxides and TiCoSb, whose gaps reach 2.2 eV, it fell short of all 14 measured coefficients, typically by a third."}, "notes": ["BoltzTraP2 interpolated the bands from 69 k-points that symmetry leaves distinct, and misses further points near the edges by about 2 meV.", "Each mass is that of one parabolic band with as many electrons and the same conductivity or Seebeck coefficient.", "While one sign of carrier conducts, the coefficient depends on how the relaxation time changes with energy, and not on its length. The second set of values has scattering in proportion to the density of states, which in doped crystals missed measurements by more, nearly always falling short, and sometimes had the wrong sign.", "The highest power factor is sought among the dopings of 10¹⁷ to 10²¹ per cm³ that give the coefficient the carriers' own sign, and leave the Fermi level within 0.5 eV of the gap.", "Doping only moves the Fermi level in the static crystal's bands, which is crude at 10²¹ per cm³. Phonon drag and polarons are left out, and whether the crystal can be so doped or so heated isn't calculated.", "The remaining notes are on the crystal's structure and ground state.", "The gap in r²SCAN is typically 20 to 30% too narrow, by our tests."], "caution": "Some of these results are doubtful; see the notes after them.", "structure": {"cell": {"a": 10.017}, "sites": [["Sr", "24d", 0, 0.25, 0.25], ["Ge", "4a", 0, 0, 0], ["O", "8c", 0.25, 0.25, 0.25], ["O", "24e", 0.1994, 0, 0]], "relaxed_in": "r²SCAN", "starting_structure": "a guess, made by putting other elements into a structure that a learned potential had relaxed, and scaling its cell"}, "values": {"net_doping_per_cm3": [1e+18, 1e+19, 1e+20, 1e+21], "seebeck_coefficient_microvolt_per_K": {"300 K": [-378, -190, -57, null], "600 K": [-468, -274, -107, null], "900 K": [-522, -326, -147, null]}, "seebeck_coefficient_with_scattering_by_density_of_states_microvolt_per_K": {"300 K": [-329, -148, -36, null], "600 K": [-419, -227, -72, null], "900 K": [-472, -277, -105, null]}, "conductivity_over_relaxation_time_1e18_per_ohm_m_s": {"300 K": [0.068, 0.68, 6.4, null], "600 K": [0.066, 0.66, 6.3, null], "900 K": [0.064, 0.64, 6.2, null]}, "fermi_level_above_the_conduction_band_bottom_eV": {"300 K": [-0.05, 0.02, 0.18, null], "600 K": [-0.15, -0.02, 0.17, null], "900 K": [-0.28, -0.09, 0.15, null]}, "conductivity_mass_in_electron_masses": {"300 K": [0.41, 0.42, 0.44, null], "600 K": [0.43, 0.43, 0.45, null], "900 K": [0.44, 0.44, 0.45, null]}, "seebeck_mass_in_electron_masses": {"300 K": [0.41, 0.41, 0.42, null], "600 K": [0.41, 0.41, 0.42, null], "900 K": [0.42, 0.42, 0.42, null]}, "highest_power_factor_over_relaxation_time_1e10_W_per_m_K2_s": {"300 K": 2.6, "600 K": 7.4, "900 K": 13}, "doping_at_that_power_factor_per_cm3": {"300 K": 2e+19, "600 K": 7e+19, "900 K": 1e+20}, "seebeck_coefficient_at_that_power_factor_microvolt_per_K": {"300 K": -130, "600 K": -132, "900 K": -132}, "gap_of_these_bands_eV": 3.17}, "ground_state": {"method": "r²SCAN", "program": "dft", "energy_above_hull_meV_per_atom": 143, "magnetic_order": "none"}, "notes_on_the_results": {"notes": ["The bands are r²SCAN's, corrected by a fit to HSE06's own levels at 45 k-points. Near the edges the fit misses a point that is left out of it by about 8 meV, on average.", "The bands have a gap of 3.17 eV, against a gap of 2.08 eV in r²SCAN with spin–orbit coupling.", "Within 0.3 eV of their bottom, the conduction bands have minima at Γ (one valley).", "A null Seebeck coefficient at one doping is where the Fermi level would lie over 0.5 eV beyond the gap, which wasn't calculated."]}, "run_times": {"this_property": ["r²SCAN+SOC single point with band energies, 5 runs (15 atoms, 4×4×4 k-mesh): from 8 s (bands at 3 k-points) to 34 s (bands at 80 k-points) on 16 vCPUs (AMD EPYC), summing to 72 s.", "Gaussian-process model of a hybrid's correction to the bands, 4 runs: 1 to 2 s each on 4 vCPUs (AMD EPYC), summing to 6 s.", "HSE06+SOC single point with band energies, 3 runs (15 atoms, 16 k-points, light settings): from 62 s (bands at 12 k-points) to 1.9 min (bands at 18 k-points) on 16 vCPUs (AMD EPYC), summing to 4.2 min.", "BoltzTraP2, band interpolation and Boltzmann transport (15 atoms, 16 bands, 69 irreducible k-points): 7 s on 4 vCPUs (AMD EPYC).", "BoltzTraP2, band interpolation and search for valleys (15 atoms, 16 bands, 69 irreducible k-points): 2 s on 4 vCPUs (AMD EPYC).", "Together these used 87 vCPU-minutes."]}}